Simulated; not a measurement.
{"formula": "Fe2P", "space_group": "Amm2", "property": "relaxed structure and ground state", "method": {"name": "PBE+U (U = 3.5 eV on Fe)", "program": "dft", "in_general": "The crystal is relaxed with density functional theory in a plane-wave PAW code, using PBE+U, with spin. That is PBE, a GGA functional, with Dudarev's U of 2.4 eV on V, 2.8 eV on Cr, 3.9 eV on Mn, 3.5 eV on Fe, 3.32 eV on Co, 6.2 eV on Ni, 4.38 eV on Mo and 6.2 eV on W. DFT starts from a learned potential's guess (PET-MAD or PET-OMat) where that lies near the starting structure, and from the starting structure too where the guess goes far. A few collinear magnetic orders are tried wherever a moment survives, and the relaxation keeps the starting symmetry unless such an order, or an order of the orbitals, lowers it. All this is at 0 K, for perfectly ordered crystals, without zero-point energy, spin–orbit coupling or long-range dispersion forces. Each U acts on the metal's d orbitals, made orthogonal to its neighbours' orbitals. The values are those that Wang et al. use (2021, Sci. Rep. 11, 15496), but we refitted V's, Cr's and Fe's to measured enthalpies, since theirs act on other orbitals and are too strong on these. With a U the d electrons can settle in several states. So where a magnetic ion's electrons have a choice of orbitals, or a magnet has little or no gap, the DFT code searches for the lowest state within the cell. Where its orbitals have less symmetry than the crystal, the atoms are free to follow.", "caveats": ["The U was chosen for oxides and halides, and favours moments. In our tests of r²SCAN+U the alloy FeAl, which has no magnetic order, got 2.7 μB on Fe."]}, "notes": ["The U was chosen for oxides and halides, and favours moments. In our tests of r²SCAN+U the alloy FeAl, which has no magnetic order, got 2.7 μB on Fe."], "structure": {"cell": {"a": 3.547, "b": 10.901, "c": 6.25}, "sites": [["Fe", "2a", 0, 0, 0], ["Fe", "2b", 0.5, 0, 0.3238], ["Fe", "4d", 0, 0.1938, 0.3617], ["Fe", "4e", 0.5, 0.134, 0.7126], ["P", "2a", 0, 0, 0.5934], ["P", "4e", 0.5, 0.1655, 0.0813]], "relaxed_in": "PBE+U (U = 3.5 eV on Fe)", "starting_structure": "a measured one from the Crystallography Open Database", "before_relaxation": {"space_group": "P-62m", "cell": {"a": 5.868, "c": 3.458}, "sites": [["Fe", "3f", 0.404, 0, 0], ["Fe", "3g", 0.745, 0, 0.5], ["P", "1a", 0, 0, 0], ["P", "2d", "1/3", "2/3", 0.5]]}}, "values": {"volume_Å3_per_atom": 13.43, "density_g_per_cm3": 5.88, "band_gap_eV": 0.0, "magnetic_order": "antiferromagnetic", "net_spin_moment_μB_per_formula_unit": 0.0, "largest_atomic_spin_moment_μB": 2.92}, "measured": ["Measured at 295 K, in space group P-62m: a = 5.868 Å and c = 3.458 Å (Fujii et al., Journal of the Physical Society of Japan, 1979; COD 9012615). The relaxed volume is 17.2% larger. The relaxed crystal is less symmetric than the measured one: its cell's shape differs by strains of up to 2.7%, and its atoms are displaced by up to 0.13 Å."], "notes_on_the_results": {"notes": ["Relaxed Fe₂P: space group Amm2, 9 atoms in the primitive cell, 13.43 Å³ per atom, 5.88 g/cm³", "The crystal began in space group P-62m with 9 atoms in the primitive cell, and lost some of that symmetry.", "Neighbours: Fe1 has 5 P (1 at 2.54 and 4 at 2.58 Å) and 8 Fe (2 at 2.69, 4 at 2.92 and 2 at 3.09 Å). Fe2 has 4 P (2 at 2.36 and 2 at 2.45 Å) and 8 Fe (2 at 2.69, 4 at 2.77 and 2 at 2.84 Å) [FeP₄ tetrahedron, angles 93 to 116°]. Fe3 has 5 P (2 at 2.51, 1 at 2.56 and 2 at 2.72 Å) and 7 Fe at 2.75 to 3.09 Å. Fe4 has 4 P (2 at 2.33 and 2 at 2.42 Å) and 8 Fe at 2.75 to 2.92 Å [FeP₄ tetrahedron, angles 95 to 117°]. P1 has 9 Fe at 2.42 to 2.56 Å. P2 has 9 Fe at 2.33 to 2.72 Å.", "Formation energy: not given, since in PBE+U it is measured from an energy of Fe fitted to oxides and halides, which may not hold here. In our tests in r²SCAN+U such fitted energies put FeS₂, MoS₂, VN, WC and NiAl 0.3 to 0.6 eV per atom above their measured enthalpies.", "Energy above competing phases: not given, for the same reason.", "Magnetism: undecided, since the lowest states are too close to rank with confidence. One has a net moment of 1.7 μB per formula unit, and the results here are for another, which is antiferromagnetic, with no net moment. Spins are parallel out to 2.77 Å, and opposed in all of the Fe2–Fe4 pairs at 2.84 Å and in all of the Fe3–Fe4 pairs at 2.90 Å. The moments within atomic spheres, whose radii are about 0.4 of each atom's shortest bond and so grow with it, are Fe1 ±2.84, Fe3 ±2.92, Fe2 ±2.60, Fe4 ±2.64, P1 ±0.08 μB.", "This is the lowest state found from 61 collinear starts. On one structure from earlier in the search, far from the final one, rougher runs with fewer k-points give the states these energies in meV per Fe, by the share of pairs that are opposed: none of Fe3–Fe4 at 2.66 Å, none of Fe1–Fe2 at 2.70 Å, none of Fe3–Fe4 at 2.72 Å, none of Fe2–Fe4 at 2.75 Å and all at 2.80 Å, −126; none of Fe3–Fe4 at 2.66 Å, all of Fe1–Fe2 at 2.70 Å, none of Fe3–Fe4 at 2.72 Å, none of Fe2–Fe4 at 2.75 Å and all at 2.80 Å, −107; this order (none of Fe3–Fe4 at 2.66 Å, none of Fe1–Fe2 at 2.70 Å, none of Fe3–Fe4 at 2.72 Å, all of Fe2–Fe4 at 2.75 Å and all at 2.80 Å), −107; all of Fe3–Fe4 at 2.66 Å, none of Fe1–Fe2 at 2.70 Å, all of Fe3–Fe4 at 2.72 Å, all of Fe2–Fe4 at 2.75 Å and all at 2.80 Å, −63; parallel, 0. With each relaxed and with the full k-points, this state lies 96 meV per Fe below parallel spins. The order that is lowest in the list ends 3.1 meV per Fe above this one. The list leaves out further states, from −76 up.", "Occupations of the d shells' natural orbitals, out of 1 for each spin, with U = 3.5 eV on Fe: Fe1, majority 0.99, 0.98, 0.96, 0.95 × 2 and minority 0.84, 0.76, 0.14, 0.08 × 2; Fe3, majority 0.99, 0.97 × 3, 0.95 and minority 0.90, 0.61, 0.14, 0.13, 0.06; Fe2, majority 0.97 × 2, 0.95, 0.94 × 2 and minority 0.85, 0.55, 0.25, 0.22, 0.20; Fe4, majority 0.98, 0.97, 0.95, 0.94, 0.93 and minority 0.80, 0.69, 0.29, 0.13, 0.09.", "These electrons may settle in several states, and this is the lowest that a search found in this cell. Their orbitals have less symmetry than the starting structure, and the atoms were free to follow. A run that starts from free atoms' orbitals, with high parallel spins, ends instead in another metallic state. That lies 17 meV per atom above the lowest state that a search of the orbitals finds, with both on a starting guess that a learned potential had relaxed and DFT hadn't.", "Band gap (PBE+U): none, as the valence and conduction bands overlap, by at least 0.46 eV. The density of states at the Fermi level, averaged over about 0.1 eV, is 0.23 per eV per atom."], "on_the_method": {"caveats": ["Formation energy: not given, since in PBE+U it is measured from an energy of Fe fitted to oxides and halides, which may not hold here. In our tests in r²SCAN+U such fitted energies put FeS₂, MoS₂, VN, WC and NiAl 0.3 to 0.6 eV per atom above their measured enthalpies."]}}, "run_times": {"this_calculation": ["PBE+U single point, 35 runs: from 6 s (9 atoms, 112 k-points, spin-polarised) to 13 min (18 atoms, 198 k-points, spin-polarised, light settings) on 4 vCPUs, summing to 82 min.", "PBE+U single point, 59 runs (spin-polarised): from 10 s (9 atoms, 288 k-points, light settings) to 4.0 min (18 atoms, 144 k-points, light settings) on 16 vCPUs, summing to 52 min.", "PBE+U search for the lowest filling of the orbitals, 4 runs (spin-polarised, light settings): from 86 s to 7.0 min (both of those: 9 atoms, 45 k-points) on 4 vCPUs (AMD EPYC), summing to 14 min.", "PBE+U single point, 18 runs (9 atoms, spin-polarised): from 16 s (112 k-points) to 7.4 min (396 k-points, light settings) on 4 vCPUs, summing to 36 min.", "PBE+U single point, 18 runs (spin-polarised, light settings): from 1.8 min (9 atoms, 360 k-points) to 11 min (18 atoms, 144 k-points) on 16 vCPUs, summing to 73 min.", "PBE+U relaxation, with its SCF unconverged (9 atoms, 539 k-points, spin-polarised, 2 steps): 3.0 min on 4 vCPUs (AMD EPYC).", "PBE+U relaxation, with its SCF unconverged (9 atoms, 300 k-points, spin-polarised): 97 s on 16 vCPUs (AMD EPYC).", "PBE+U relaxation, 3 runs (9 atoms, spin-polarised): from 8.0 min (539 k-points, 12 steps) to 18 min (300 k-points, 14 steps) on 16 vCPUs, summing to 40 min.", "PBE+U relaxation (9 atoms, 396 k-points, spin-polarised, 5 steps): 1.9 min on 4 vCPUs (AMD EPYC).", "PBE+U single point, with its SCF unconverged, 7 runs (9 atoms, spin-polarised, light settings): from 6.4 min to 13 min (both of those: 396 k-points) on 4 vCPUs (AMD EPYC), summing to 67 min.", "PBE+U relaxation, 29 runs (spin-polarised): from 38 s (9 atoms, 704 k-points, 3 steps) to 19 min (18 atoms, 180 k-points, 21 steps) on 16 vCPUs, summing to 2.5 h.", "PBE+U relaxation (9 atoms, 360 k-points, spin-polarised, 25 steps): 22 min on 4 vCPUs (AMD EPYC).", "PBE+U single point with band energies, 3 runs (18 atoms, 360 k-points, spin-polarised): from 18 s (bands at 10 k-points) to 51 s (bands at 195 k-points) on 16 vCPUs (AMD EPYC), summing to 91 s.", "Together these used 100 vCPU-hours."]}}